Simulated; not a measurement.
{"formula": "Tb5Dy3N8", "space_group": "R-3m", "property": "band gap", "method": {"name": "HSE06, without phonons or spin–orbit coupling", "program": "our DFT code", "known_error": "In our tests on six semiconductors with 4f electrons in the core, HSE06's gap was narrower than the measured one, mostly an edge of absorption, by 0.35 eV on average and by up to 0.6."}, "notes": ["Real 4f levels can lie within the gap, and absorb light below it.", "The remaining notes are on the crystal's structure and ground state.", "Tb and Dy are calculated as trivalent, with their 4f electrons held in the core, so those moments and levels are left out. Their PAW files are pslibrary's, regenerated with an added f projector that was set by agreement with VASP."], "values": {"band_gap_eV": 0.81, "gap_type": "direct", "valence_top_at": "Γ", "conduction_bottom_at": "Γ", "least_direct_gap_eV": 0.81}, "structure": {"cell": {"a": 6.946, "c": 17.016}, "sites": [["Tb", "3a", 0, 0, 0], ["Tb", "3b", 0, 0, 0.5], ["Tb", "9d", 0.5, 0, 0.5], ["Dy", "9e", 0.5, 0, 0], ["N", "6c", 0, 0, 0.2505], ["N", "18h", 0.1663, 0.8337, 0.5837]], "relaxed_in": "r²SCAN", "starting_structure": "a calculated one from the Alexandria database"}, "ground_state": {"method": "r²SCAN", "program": "our DFT code", "energy_above_hull_meV_per_atom": 1, "band_gap_eV": 0.33, "magnetic_order_without_4f_moments": "none"}, "run_times": {"this_property": ["Our DFT code, HSE06 single point (16 atoms, 4×4×4 k-mesh): 49 s on 16 vCPUs (Intel Xeon)."]}}